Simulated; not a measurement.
{"material": "amorphous Ge₀.₉La₀.₁O₁.₄₂N₀.₃₅ on Si₃Ge", "family": "amorphous insulators on silicon, germanium and other cubic channels", "design": {"channel": "Si3Ge", "host": "Ge", "guest": "La", "share": 0.1, "nitrogen": 0.2}, "what": "one periodic stack of amorphous Ge₀.₉La₀.₁O₁.₄₂N₀.₃₅ and Si₃Ge(001), with two interfaces", "formula": "La5Ge66N19O79Si64", "method": "A stack is periodic, with two abrupt interfaces on Si₃Ge(001), and has no native oxide, interlayer, hydrogen or fixed charge. The insulator has just enough extra anions to take the electrons of the faces' cut bonds. The channel is an unstrained, ordered cell of eight atoms, and not a random alloy. The insulator was melted and quenched between the faces by the learned potential PET-MAD, with every mass set to 25 u, under restraints that keep the channel whole, its back bonds free of anions, the anions apart and the film unpolarised. Then r²SCAN relaxed it for up to about eight steps at one k-point, with the channel's inner planes held, and lined up the two sides by the potentials at their atoms. The insulator's edges are medians over 6 cells of the glass alone, which PET-MAD quenched and r²SCAN relaxed. They are from PBE0 with 1/ε∞ of exact exchange, in one snapshot of PET-MAD's zero-point and 300 K vibrations. The channel's edges are HSE06's at r²SCAN's lattice, with the valence edge raised as spin–orbit coupling raises r²SCAN's. The code is our DFT code, but for the channel's lattice and spin–orbit shift and the glass's ε∞, which are VASP's.", "check_against_measurements": {"summary": "This method failed its check, against internal photoemission from one group on 12 channels and photoemission from seven groups on silicon. Between channels, a change in the insulator's conduction edge over the channel's valence edge was 0.68 eV off (root mean square), where 0.5 was allowed and predicting no change gives 0.70. A change of insulator was 0.69 eV off for electrons, against 0.64, and 0.87 for holes, against 0.92. Without silica, both were about twice as far off as predicting no change. Against internal photoemission, the conduction edges of insulators other than silica lay 0.5 eV too low on silicon, on average, and 0.5 eV too high on germanium. Barriers for holes were 0.7 eV too high on average, and Al₂O₃'s and HfO₂'s on silicon 0.9 to 2.3 eV too high. Nine of the alloy channels weren't compared, SiGe among them. The channel's gap, which the barrier for electrons subtracts, is unchecked, as are the density, the permittivity and the bonds.", "properties": {}}, "caveats": ["The potential feels no long-range field, and it sets where the ions near the interface end up, and so the interface's dipole. Melting eight pairs again in r²SCAN moved their mean barriers by up to 0.7 eV, and the standard errors leave that out.", "A stack has a gap if r²SCAN gives it over 0.3 eV at its one k-point. The others are averaged in, and the mean is unsound if they are the majority.", "By our own rule, a cell is partly crystallised if its cations' strongest Bragg peak is over half a perfect crystal's. Glassy ones have 0.15 to 0.4 of it, and some lie between.", "The hybrid's gaps of these glasses can miss those of real films by about 2 eV either way. Silica's is 9.9 eV against a measured 8.9 (Afanas'ev and Stesmans, 2000)."], "this_stack": {"electron_barrier_ev": null, "hole_barrier_ev": null, "r2scan_gap_at_one_k_point_ev": 0.014}, "mean_of_all_stacks": {"electron_barrier_ev": null, "hole_barrier_ev": null, "percent_with_a_gap": 10.0}, "partly_crystallised": false, "strongest_bragg_peak_of_the_cations": 0.183, "mean_atom_of_the_channel_faces": {"bonds_to_insulator_anions": 2.188, "bonds_to_insulator_cations": 0.0, "bonds_along_the_face": 0.0, "share_with_under_four_bonds": 0.0}, "largest_force_left_ev_angstrom": 0.122, "quench_ps": 14.4, "structure_from_learned_potential": {"lattice_angstrom": [[10.99, 0.0, 0.0], [0.0, 10.99, 0.0], [0.0, 0.0, 34.108]], "sites_fractional": [["Si", 0.0386, 0.0572, 0.4065], ["Si", 0.2474, 0.2397, 0.3984], ["Si", 0.9828, 0.4851, 0.4125], ["Si", 0.2695, 0.7776, 0.3967], ["Si", 0.4651, 0.9946, 0.402], ["Si", 0.7889, 0.2682, 0.4057], ["Si", 0.399, 0.4614, 0.4243], ["Si", 0.776, 0.7391, 0.4156], ["Ge", 0.1232, 0.3837, 0.3658], ["Si", 0.3727, 0.1279, 0.3576], ["Ge", 0.1166, 0.8879, 0.3635], ["Si", 0.3827, 0.6128, 0.3678], ["Ge", 0.6293, 0.3694, 0.367], ["Si", 0.8924, 0.1411, 0.3609], ["Ge", 0.6252, 0.9029, 0.3643], ["Si", 0.8803, 0.6242, 0.3672], ["Si", 0.0091, 0.2613, 0.3209], ["Ge", 0.2479, 0.9993, 0.3201], ["Si", 0.9978, 0.7501, 0.3245], ["Ge", 0.2524, 0.5046, 0.3233], ["Si", 0.5053, 0.2526, 0.3224], ["Ge", 0.7597, 0.0133, 0.3216], ["Si", 0.5067, 0.7456, 0.326], ["Ge", 0.7515, 0.5021, 0.3246], ["Si", 0.1236, 0.1264, 0.2819], ["Si", 0.3764, 0.3736, 0.2819], ["Si", 0.1236, 0.6264, 0.2819], ["Si", 0.3764, 0.8736, 0.2819], ["Si", 0.6236, 0.1264, 0.2819], ["Si", 0.8764, 0.3736, 0.2819], ["Si", 0.6236, 0.6264, 0.2819], ["Si", 0.8764, 0.8736, 0.2819], ["Si", 0.9986, 0.0014, 0.2425], ["Si", 0.2514, 0.2486, 0.2425], ["Si", 0.9986, 0.5014, 0.2425], ["Si", 0.2514, 0.7486, 0.2425], ["Si", 0.4986, 0.0014, 0.2425], ["Si", 0.7514, 0.2486, 0.2425], ["Si", 0.4986, 0.5014, 0.2425], ["Si", 0.7514, 0.7486, 0.2425], ["Ge", 0.1236, 0.3736, 0.2023], ["Si", 0.3764, 0.1264, 0.2023], ["Ge", 0.1236, 0.8736, 0.2023], ["Si", 0.3764, 0.6264, 0.2023], ["Ge", 0.6236, 0.3736, 0.2023], ["Si", 0.8764, 0.1264, 0.2023], ["Ge", 0.6236, 0.8736, 0.2023], ["Si", 0.8764, 0.6264, 0.2023], ["Si", 0.9986, 0.2486, 0.1611], ["Ge", 0.2514, 0.0014, 0.1611], ["Si", 0.9986, 0.7486, 0.1611], ["Ge", 0.2514, 0.5014, 0.1611], ["Si", 0.4986, 0.2486, 0.1611], ["Ge", 0.7514, 0.0014, 0.1611], ["Si", 0.4986, 0.7486, 0.1611], ["Ge", 0.7514, 0.5014, 0.1611], ["Si", 0.1236, 0.1264, 0.1208], ["Si", 0.3764, 0.3736, 0.1208], ["Si", 0.1236, 0.6264, 0.1208], ["Si", 0.3764, 0.8736, 0.1208], ["Si", 0.6236, 0.1264, 0.1208], ["Si", 0.8764, 0.3736, 0.1208], ["Si", 0.6236, 0.6264, 0.1208], ["Si", 0.8764, 0.8736, 0.1208], ["Si", 0.0054, 0.9957, 0.0802], ["Si", 0.248, 0.2483, 0.0827], ["Si", 0.9985, 0.5019, 0.0806], ["Si", 0.2504, 0.7429, 0.0804], ["Si", 0.5006, 0.0025, 0.0828], ["Si", 0.75, 0.2481, 0.0804], ["Si", 0.505, 0.4967, 0.0796], ["Si", 0.7453, 0.7481, 0.0787], ["Ge", 0.1099, 0.3575, 0.0424], ["Si", 0.3799, 0.1296, 0.0452], ["Ge", 0.1228, 0.8605, 0.0378], ["Si", 0.3701, 0.6111, 0.0403], ["Ge", 0.6279, 0.3692, 0.037], ["Si", 0.8797, 0.1242, 0.0423], ["Ge", 0.6225, 0.8916, 0.0371], ["Si", 0.8709, 0.6197, 0.0396], ["Si", 0.9722, 0.2605, 0.9967], ["Ge", 0.285, 0.9783, 0.0048], ["Si", 0.9721, 0.7546, 0.9966], ["Ge", 0.2665, 0.447, 0.0018], ["Si", 0.488, 0.2477, 0.9996], ["Ge", 0.7824, 0.9913, 0.9946], ["Si", 0.4177, 0.7375, 0.9873], ["Ge", 0.7775, 0.4737, 0.9919], ["O", 0.1619, 0.7172, 0.661], ["Ge", 0.3701, 0.1841, 0.8012], ["Ge", 0.4166, 0.1872, 0.6234], ["O", 0.2532, 0.0127, 0.9553], ["Ge", 0.1745, 0.61, 0.4648], ["Ge", 0.0691, 0.9284, 0.8714], ["Ge", 0.9632, 0.2862, 0.6697], ["O", 0.2862, 0.5081, 0.45], ["N", 0.1479, 0.6401, 0.8912], ["N", 0.0218, 0.3253, 0.623], ["N", 0.8833, 0.3617, 0.9765], ["N", 0.2415, 0.6305, 0.8105], ["Ge", 0.0056, 0.736, 0.6531], ["O", 0.9678, 0.8262, 0.612], ["O", 0.1838, 0.7608, 0.5804], ["O", 0.5244, 0.4696, 0.4494], ["Ge", 0.4953, 0.9567, 0.5738], ["O", 0.7044, 0.7206, 0.6785], ["Ge", 0.6052, 0.6203, 0.9244], ["O", 0.7461, 0.8134, 0.8263], ["O", 0.5276, 0.7607, 0.8188], ["Ge", 0.9975, 0.1654, 0.7363], ["Ge", 0.1236, 0.6981, 0.7784], ["Ge", 0.0346, 0.4864, 0.6101], ["N", 0.0173, 0.3296, 0.7189], ["O", 0.563, 0.2869, 0.8784], ["Ge", 0.3251, 0.7285, 0.5984], ["Ge", 0.7854, 0.8307, 0.7026], ["Ge", 0.7163, 0.1885, 0.7704], ["La", 0.415, 0.5493, 0.7432], ["O", 0.406, 0.5899, 0.5975], ["N", 0.0261, 0.5468, 0.4568], ["O", 0.2911, 0.1784, 0.656], ["O", 0.632, 0.6202, 0.7696], ["O", 0.5602, 0.8644, 0.7507], ["O", 0.6415, 0.6783, 0.4239], ["Ge", 0.3738, 0.7557, 0.5086], ["O", 0.1906, 0.5142, 0.6062], ["O", 0.8789, 0.3781, 0.4208], ["O", 0.7328, 0.558, 0.9489], ["O", 0.1072, 0.5809, 0.7424], ["O", 0.3608, 0.7225, 0.7152], ["Ge", 0.6745, 0.3312, 0.8368], ["La", 0.0298, 0.176, 0.8277], ["O", 0.54, 0.7009, 0.9656], ["O", 0.9589, 0.5861, 0.6419], ["N", 0.3646, 0.043, 0.7654], ["N", 0.0265, 0.6872, 0.9551], ["O", 0.6072, 0.4771, 0.71], ["Ge", 0.6527, 0.7792, 0.7835], ["O", 0.4267, 0.8791, 0.003], ["N", 0.2194, 0.9534, 0.695], ["Ge", 0.431, 0.0318, 0.4911], ["Ge", 0.9022, 0.8208, 0.8273], ["Ge", 0.8917, 0.6425, 0.4957], ["O", 0.6084, 0.1262, 0.7388], ["O", 0.6601, 0.4246, 0.622], ["O", 0.3756, 0.8774, 0.4069], ["O", 0.3929, 0.7033, 0.8814], ["O", 0.6593, 0.1752, 0.8191], ["Ge", 0.3318, 0.4628, 0.6235], ["Ge", 0.7055, 0.278, 0.6286], ["O", 0.3284, 0.1414, 0.5017], ["Ge", 0.2166, 0.9873, 0.7486], ["O", 0.9619, 0.021, 0.4466], ["Ge", 0.6082, 0.5948, 0.4668], ["N", 0.8341, 0.3257, 0.8483], ["O", 0.7662, 0.0461, 0.9484], ["N", 0.1541, 0.1453, 0.4238], ["O", 0.8571, 0.7497, 0.4542], ["Ge", 0.9369, 0.2973, 0.5747], ["O", 0.062, 0.9394, 0.5382], ["O", 0.551, 0.9118, 0.889], ["O", 0.7474, 0.8776, 0.4006], ["O", 0.2902, 0.7387, 0.9629], ["O", 0.4159, 0.8088, 0.5603], ["O", 0.4843, 0.986, 0.6865], ["O", 0.5073, 0.0397, 0.4456], ["La", 0.1213, 0.0979, 0.5003], ["O", 0.3908, 0.0653, 0.5897], ["O", 0.5382, 0.1671, 0.9652], ["O", 0.1736, 0.8367, 0.7624], ["O", 0.8964, 0.5693, 0.8782], ["N", 0.8705, 0.1495, 0.7676], ["O", 0.9427, 0.8066, 0.6934], ["O", 0.3628, 0.3181, 0.4181], ["Ge", 0.1561, 0.1209, 0.9332], ["O", 0.8721, 0.857, 0.9867], ["Ge", 0.6095, 0.0107, 0.6555], ["O", 0.31, 0.4031, 0.7778], ["O", 0.2353, 0.1835, 0.8282], ["O", 0.0304, 0.1312, 0.6786], ["Ge", 0.9868, 0.6792, 0.9015], ["O", 0.9877, 0.9593, 0.8244], ["O", 0.0634, 0.3644, 0.885], ["O", 0.3886, 0.3298, 0.6014], ["N", 0.0674, 0.0723, 0.8932], ["O", 0.8632, 0.5253, 0.7478], ["O", 0.982, 0.7057, 0.8025], ["O", 0.3764, 0.808, 0.6392], ["Ge", 0.7949, 0.0222, 0.4607], ["O", 0.3387, 0.8971, 0.4895], ["Ge", 0.2091, 0.3865, 0.9065], ["O", 0.5716, 0.4638, 0.8345], ["O", 0.2006, 0.7423, 0.4371], ["Ge", 0.7085, 0.4948, 0.7486], ["O", 0.3859, 0.3475, 0.9887], ["O", 0.7551, 0.1727, 0.44], ["O", 0.2089, 0.8663, 0.8548], ["O", 0.2453, 0.6613, 0.5099], ["Ge", 0.2256, 0.459, 0.8168], ["N", 0.3077, 0.429, 0.8648], ["O", 0.0064, 0.2198, 0.5379], ["O", 0.5453, 0.9965, 0.5269], ["Ge", 0.2797, 0.8056, 0.6821], ["O", 0.7457, 0.9724, 0.6787], ["O", 0.5981, 0.9201, 0.6106], ["N", 0.1174, 0.1049, 0.7627], ["O", 0.5086, 0.6869, 0.4952], ["O", 0.5014, 0.4965, 0.9186], ["O", 0.7878, 0.8222, 0.7535], ["N", 0.5795, 0.1684, 0.6376], ["Ge", 0.5392, 0.7679, 0.8697], ["Ge", 0.4733, 0.4234, 0.8739], ["Ge", 0.0077, 0.4573, 0.7544], ["Ge", 0.0858, 0.8904, 0.5844], ["La", 0.5859, 0.5879, 0.6505], ["O", 0.3824, 0.4867, 0.6705], ["O", 0.9547, 0.4597, 0.5659], ["O", 0.7937, 0.2352, 0.5869], ["La", 0.6169, 0.093, 0.9068], ["O", 0.2541, 0.2431, 0.9232], ["O", 0.1478, 0.0101, 0.6131], ["N", 0.9432, 0.8205, 0.8806], ["O", 0.0603, 0.1709, 0.9722], ["N", 0.2168, 0.4816, 0.9516], ["O", 0.8045, 0.2632, 0.6701], ["O", 0.7406, 0.5563, 0.4901], ["Ge", 0.254, 0.7124, 0.8574], ["Ge", 0.9483, 0.4364, 0.8549], ["Ge", 0.1754, 0.0667, 0.6599], ["O", 0.6877, 0.3565, 0.7758], ["Ge", 0.5014, 0.0058, 0.7387], ["Ge", 0.1837, 0.6382, 0.9429], ["N", 0.0543, 0.4235, 0.8081]]}, "structure_after_r2scan": {"lattice_angstrom": [[10.99, 0.0, 0.0], [0.0, 10.99, 0.0], [0.0, 0.0, 34.108]], "sites_fractional": [["Si", 0.035, 0.0586, 0.4063], ["Si", 0.2453, 0.24, 0.3978], ["Si", 0.9765, 0.4872, 0.4119], ["Si", 0.2663, 0.7771, 0.3976], ["Si", 0.462, 0.9919, 0.4018], ["Si", 0.7883, 0.2662, 0.4057], ["Si", 0.3904, 0.4637, 0.424], ["Si", 0.7705, 0.7401, 0.4153], ["Ge", 0.12, 0.3858, 0.3667], ["Si", 0.3695, 0.1259, 0.3581], ["Ge", 0.1127, 0.8878, 0.3638], ["Si", 0.379, 0.6133, 0.3673], ["Ge", 0.6341, 0.3619, 0.3649], ["Si", 0.8893, 0.1402, 0.3595], ["Ge", 0.6219, 0.904, 0.3642], ["Si", 0.8758, 0.6259, 0.3675], ["Si", 0.009, 0.262, 0.321], ["Ge", 0.2462, 0.9977, 0.3199], ["Si", 0.9961, 0.7486, 0.3243], ["Ge", 0.2507, 0.5036, 0.3231], ["Si", 0.5015, 0.249, 0.3223], ["Ge", 0.7581, 0.0111, 0.3213], ["Si", 0.5054, 0.746, 0.3261], ["Ge", 0.7517, 0.5026, 0.3243], ["Si", 0.1236, 0.1264, 0.2819], ["Si", 0.3764, 0.3736, 0.2819], ["Si", 0.1236, 0.6264, 0.2819], ["Si", 0.3764, 0.8736, 0.2819], ["Si", 0.6236, 0.1264, 0.2819], ["Si", 0.8764, 0.3736, 0.2819], ["Si", 0.6236, 0.6264, 0.2819], ["Si", 0.8764, 0.8736, 0.2819], ["Si", 0.9986, 0.0014, 0.2425], ["Si", 0.2514, 0.2486, 0.2425], ["Si", 0.9986, 0.5014, 0.2425], ["Si", 0.2514, 0.7486, 0.2425], ["Si", 0.4986, 0.0014, 0.2425], ["Si", 0.7514, 0.2486, 0.2425], ["Si", 0.4986, 0.5014, 0.2425], ["Si", 0.7514, 0.7486, 0.2425], ["Ge", 0.1236, 0.3736, 0.2023], ["Si", 0.3764, 0.1264, 0.2023], ["Ge", 0.1236, 0.8736, 0.2023], ["Si", 0.3764, 0.6264, 0.2023], ["Ge", 0.6236, 0.3736, 0.2023], ["Si", 0.8764, 0.1264, 0.2023], ["Ge", 0.6236, 0.8736, 0.2023], ["Si", 0.8764, 0.6264, 0.2023], ["Si", 0.9986, 0.2486, 0.1611], ["Ge", 0.2514, 0.0014, 0.1611], ["Si", 0.9986, 0.7486, 0.1611], ["Ge", 0.2514, 0.5014, 0.1611], ["Si", 0.4986, 0.2486, 0.1611], ["Ge", 0.7514, 0.0014, 0.1611], ["Si", 0.4986, 0.7486, 0.1611], ["Ge", 0.7514, 0.5014, 0.1611], ["Si", 0.1236, 0.1264, 0.1208], ["Si", 0.3764, 0.3736, 0.1208], ["Si", 0.1236, 0.6264, 0.1208], ["Si", 0.3764, 0.8736, 0.1208], ["Si", 0.6236, 0.1264, 0.1208], ["Si", 0.8764, 0.3736, 0.1208], ["Si", 0.6236, 0.6264, 0.1208], ["Si", 0.8764, 0.8736, 0.1208], ["Si", 0.0054, 0.9953, 0.0802], ["Si", 0.2463, 0.2495, 0.0834], ["Si", 0.9977, 0.5026, 0.0808], ["Si", 0.249, 0.7432, 0.0803], ["Si", 0.4987, 0.0034, 0.0829], ["Si", 0.7499, 0.2494, 0.0806], ["Si", 0.5045, 0.4971, 0.0797], ["Si", 0.7468, 0.7474, 0.0792], ["Ge", 0.1122, 0.3612, 0.0427], ["Si", 0.3752, 0.13, 0.0462], ["Ge", 0.1229, 0.8623, 0.0371], ["Si", 0.3689, 0.6121, 0.0409], ["Ge", 0.6278, 0.3705, 0.0372], ["Si", 0.8782, 0.1234, 0.0432], ["Ge", 0.6314, 0.8968, 0.0396], ["Si", 0.873, 0.6227, 0.0395], ["Si", 0.9736, 0.2598, 0.9978], ["Ge", 0.2844, 0.9809, 0.005], ["Si", 0.9721, 0.7576, 0.9967], ["Ge", 0.2682, 0.4497, 0.0017], ["Si", 0.4839, 0.2485, 0.0024], ["Ge", 0.783, 0.9911, 0.9944], ["Si", 0.4149, 0.7403, 0.9884], ["Ge", 0.7786, 0.478, 0.994], ["O", 0.1546, 0.7241, 0.661], ["Ge", 0.3499, 0.2124, 0.7952], ["Ge", 0.4057, 0.1937, 0.6235], ["O", 0.2546, 0.0145, 0.9551], ["Ge", 0.1666, 0.6092, 0.465], ["Ge", 0.0704, 0.9296, 0.8713], ["Ge", 0.9542, 0.2948, 0.6711], ["O", 0.2694, 0.5022, 0.4474], ["N", 0.1455, 0.6407, 0.8912], ["N", 0.0138, 0.3298, 0.6242], ["N", 0.8845, 0.3644, 0.9792], ["N", 0.2414, 0.6279, 0.8102], ["Ge", 0.9979, 0.7413, 0.6534], ["O", 0.9573, 0.828, 0.6119], ["O", 0.1734, 0.7704, 0.5792], ["O", 0.5114, 0.476, 0.4509], ["Ge", 0.4833, 0.9634, 0.5736], ["O", 0.698, 0.7324, 0.6729], ["Ge", 0.6054, 0.6215, 0.9266], ["O", 0.7477, 0.8175, 0.8243], ["O", 0.5332, 0.7399, 0.8224], ["Ge", 0.9892, 0.173, 0.7373], ["Ge", 0.1277, 0.7038, 0.7785], ["Ge", 0.0231, 0.4904, 0.6108], ["N", 0.0107, 0.3378, 0.72], ["O", 0.5604, 0.2894, 0.88], ["Ge", 0.3133, 0.738, 0.5984], ["Ge", 0.7765, 0.8397, 0.6993], ["Ge", 0.7087, 0.2081, 0.7679], ["La", 0.4075, 0.5477, 0.7383], ["O", 0.3937, 0.5987, 0.5978], ["N", 0.0164, 0.5494, 0.4568], ["O", 0.2812, 0.1825, 0.6566], ["O", 0.6206, 0.6349, 0.7639], ["O", 0.5349, 0.8993, 0.7689], ["O", 0.636, 0.6777, 0.4227], ["Ge", 0.3666, 0.7591, 0.5083], ["O", 0.1785, 0.5204, 0.6061], ["O", 0.8767, 0.3761, 0.4207], ["O", 0.7354, 0.561, 0.9503], ["O", 0.1083, 0.5859, 0.7424], ["O", 0.3569, 0.7269, 0.7141], ["Ge", 0.6704, 0.3347, 0.8391], ["La", 0.0179, 0.1792, 0.8288], ["O", 0.539, 0.7039, 0.9671], ["O", 0.9509, 0.5905, 0.6434], ["N", 0.3535, 0.0768, 0.7598], ["N", 0.0261, 0.6892, 0.9551], ["O", 0.6041, 0.4892, 0.7059], ["Ge", 0.6421, 0.7884, 0.7846], ["O", 0.4228, 0.8827, 0.0027], ["N", 0.2077, 0.9585, 0.6959], ["Ge", 0.4218, 0.0342, 0.4903], ["Ge", 0.9029, 0.824, 0.8271], ["Ge", 0.8838, 0.6399, 0.4952], ["O", 0.6007, 0.1466, 0.7357], ["O", 0.6504, 0.4238, 0.6196], ["O", 0.372, 0.8757, 0.4082], ["O", 0.3885, 0.7044, 0.8837], ["O", 0.645, 0.1903, 0.8157], ["Ge", 0.3205, 0.47, 0.6227], ["Ge", 0.6962, 0.2788, 0.6295], ["O", 0.3199, 0.1454, 0.4999], ["Ge", 0.2088, 0.9967, 0.7491], ["O", 0.9569, 0.0208, 0.4459], ["Ge", 0.6005, 0.5995, 0.4664], ["N", 0.8306, 0.3298, 0.848], ["O", 0.7608, 0.05, 0.9489], ["N", 0.1491, 0.1469, 0.423], ["O", 0.8484, 0.7501, 0.4548], ["Ge", 0.9271, 0.2983, 0.5764], ["O", 0.0504, 0.9505, 0.5385], ["O", 0.5506, 0.9102, 0.8892], ["O", 0.743, 0.8806, 0.4018], ["O", 0.2879, 0.7405, 0.9637], ["O", 0.407, 0.814, 0.5602], ["O", 0.487, 0.9764, 0.6899], ["O", 0.502, 0.0395, 0.4455], ["La", 0.1127, 0.1072, 0.5002], ["O", 0.379, 0.0724, 0.5897], ["O", 0.5316, 0.1638, 0.9684], ["O", 0.1875, 0.8433, 0.7652], ["O", 0.8928, 0.5745, 0.8774], ["N", 0.8601, 0.1581, 0.7672], ["O", 0.9346, 0.8118, 0.6939], ["O", 0.3621, 0.3195, 0.4167], ["Ge", 0.1566, 0.1225, 0.9333], ["O", 0.8753, 0.8612, 0.9845], ["Ge", 0.6003, 0.0146, 0.6554], ["O", 0.3082, 0.3927, 0.7781], ["O", 0.2262, 0.2164, 0.8264], ["O", 0.022, 0.1392, 0.6803], ["Ge", 0.9847, 0.6814, 0.9019], ["O", 0.9876, 0.9625, 0.8246], ["O", 0.0594, 0.369, 0.8849], ["O", 0.3757, 0.3355, 0.6012], ["N", 0.073, 0.0745, 0.8922], ["O", 0.8596, 0.5407, 0.7455], ["O", 0.982, 0.7135, 0.7999], ["O", 0.364, 0.8209, 0.6385], ["Ge", 0.7898, 0.0183, 0.4596], ["O", 0.3283, 0.9001, 0.4897], ["Ge", 0.2054, 0.3909, 0.9069], ["O", 0.5693, 0.4658, 0.8354], ["O", 0.1968, 0.7416, 0.4377], ["Ge", 0.7039, 0.5099, 0.7452], ["O", 0.387, 0.3505, 0.9889], ["O", 0.7515, 0.1708, 0.4395], ["O", 0.2074, 0.8645, 0.8537], ["O", 0.2435, 0.6573, 0.5095], ["Ge", 0.2213, 0.4559, 0.8175], ["N", 0.3054, 0.4348, 0.8656], ["O", 0.9982, 0.2262, 0.5389], ["O", 0.5344, 0.0024, 0.5268], ["Ge", 0.2726, 0.813, 0.6823], ["O", 0.7428, 0.9824, 0.6754], ["O", 0.5865, 0.9264, 0.6103], ["N", 0.1044, 0.1072, 0.7646], ["O", 0.505, 0.6986, 0.4942], ["O", 0.5023, 0.4967, 0.9202], ["O", 0.7607, 0.8388, 0.7496], ["N", 0.5673, 0.1726, 0.6386], ["Ge", 0.5371, 0.7636, 0.8725], ["Ge", 0.4706, 0.4271, 0.8752], ["Ge", 0.0011, 0.4676, 0.7545], ["Ge", 0.0727, 0.8977, 0.5844], ["La", 0.5849, 0.5933, 0.6459], ["O", 0.3753, 0.4918, 0.6694], ["O", 0.9384, 0.4619, 0.5676], ["O", 0.7873, 0.2302, 0.589], ["La", 0.6011, 0.0931, 0.9102], ["O", 0.2516, 0.2472, 0.9233], ["O", 0.1324, 0.0167, 0.614], ["N", 0.9438, 0.8221, 0.88], ["O", 0.0589, 0.1712, 0.972], ["N", 0.216, 0.4843, 0.9517], ["O", 0.7951, 0.2722, 0.6714], ["O", 0.7313, 0.5554, 0.4898], ["Ge", 0.2536, 0.7105, 0.8575], ["Ge", 0.945, 0.4414, 0.8544], ["Ge", 0.1642, 0.0721, 0.6605], ["O", 0.6844, 0.3733, 0.7724], ["Ge", 0.4985, 0.0235, 0.7404], ["Ge", 0.1829, 0.6407, 0.943], ["N", 0.0484, 0.4298, 0.8077]]}, "definitions": "The barrier for holes is the channel's valence edge less the insulator's, and that for electrons is the insulator's conduction edge less the channel's. By our own rule, the glass's valence edge passes over one filled level for every 20 anions, which in oxides usually puts it 0.2 to 0.7 eV under the highest, and with nitrogen can put it further. Its conduction edge passes over up to as many empty levels that are spread over fewer than ten atoms.", "notes_on_the_results": {"why_null": "Most of this design's stacks have no gap, so charge can cross their interfaces and pin the line-up. The mean barriers are left null, as are those of each stack with no gap."}, "run_times": ["r²SCAN and HSE06 on the channel's crystal in our DFT code (8 atoms): 120 s on 16 vCPUs (Intel Xeon).", "melt, quench and vibrations of the glass with PET-MAD, 6 runs (111 atoms): 2,369 to 2,764 s each on 4 vCPUs (AMD EPYC).", "r²SCAN relaxation of the glass in our DFT code, 6 runs (111 atoms): 261 to 869 s each on 16 vCPUs (AMD EPYC, Intel Xeon).", "levels of the glass in our DFT code, once with HSE06 and twice with dielectric-dependent PBE0, 6 runs (111 atoms): 520 to 758 s each on 16 vCPUs (AMD EPYC, Intel Xeon).", "melt and quench of the insulator on the channel with PET-MAD, 10 runs (233 atoms): 593 to 1,568 s each on 16 vCPUs (AMD EPYC, Intel Xeon).", "r²SCAN relaxation of the stack in our DFT code, 10 runs (233 atoms): 239 to 787 s each on 16 vCPUs (AMD EPYC, Intel Xeon)."]}